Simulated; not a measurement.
{"formula": "Sr2RhTaO6", "space_group": "Fm-3m", "property": "band gap under pressure", "method": {"name": "r²SCAN, from cells of slightly less and more volume with the shape and atoms relaxed, at 0 K", "program": "dft", "known_error": "In our tests of r²SCAN on nine mostly stiff crystals without moments, the gap's dE/d ln V was on average 1.0 eV from the measured one and its dE/dP 7 meV per GPa, though a soft crystal's error per GPa can be many times that."}, "notes": ["The slopes leave out spin–orbit coupling, which can change them.", "The remaining notes are on the crystal's structure and ground state.", "In our tests on compounds of Rh, Ir, Pd, Pt or Au with oxygen or a halogen, the gap in r²SCAN was typically 30 to 50% narrower than HSE06's, which may itself be too wide."], "structure": {"cell": {"a": 7.953}, "sites": [["Sr", "8c", 0.25, 0.25, 0.25], ["Rh", "4a", 0, 0, 0], ["Ta", "4b", 0.5, 0.5, 0.5], ["O", "24e", 0.2529, 0, 0]], "relaxed_in": "r²SCAN", "starting_structure": "a calculated one from the Alexandria database"}, "values": {"gap_slope_with_pressure_meV_per_GPa": 22.8, "gap_slope_with_log_volume_eV": -4.31, "least_direct_gap_slope_with_log_volume_eV": -4.37, "hydrostatic_bulk_modulus_GPa": 189}, "ground_state": {"method": "r²SCAN", "program": "dft", "energy_above_hull_meV_per_atom": 9, "band_gap_eV": 1.76, "band_gap_with_spin_orbit_eV": 1.71, "magnetic_order": "none"}, "notes_on_the_results": {"notes": ["With 2% less and more volume (steps of 0.02 in ln V), and the shape and atoms relaxed, the pressure changes by +3.96 and −3.60 GPa, which is a bulk modulus of 189 GPa.", "The r²SCAN gap changes by +87 meV when squeezed and by −85 meV when stretched, so dE/d ln V is −4.31 eV and dE/dP is 22.8 meV per GPa.", "The least direct gap changes by +89 meV when squeezed and by −86 meV when stretched, so its dE/d ln V is −4.37 eV and its dE/dP is 23.2 meV per GPa.", "The remaining notes are on the crystal's structure and ground state.", "The crystal lies 9 meV per atom above another structure of this formula, one from our own calculations in space group P2_1/c."]}, "run_times": {"this_property": ["r²SCAN relaxation in a fixed cell, 3 runs (10 atoms, 7×7×7 k-mesh): from 9 s (2 steps) to 17 s (3 steps) on 4 vCPUs (Intel Xeon), summing to 37 s.", "r²SCAN single point with band energies, 3 runs (10 atoms, 4×4×4 k-mesh): from 8 s (bands at 21 k-points) to 8 s (bands at 23 k-points) on 4 vCPUs (Intel Xeon), summing to 24 s.", "Together these used 4.1 vCPU-minutes."]}}